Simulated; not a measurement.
{"formula": "RbKLi2S2", "space_group": "P4mm", "property": "electric field gradients and quadrupole couplings", "method": {"name": "r²SCAN", "program": "dft", "known_error": "In our tests on 74 crystals, 83 quadrupole couplings of various elements lay typically 10% from the measured ones, and within 25% four times in five, though small ones can be far off."}, "notes": ["The gradients are for atoms at rest. Vzz is the tensor's principal value of largest size. A coupling is the size of eQVzz/h, for the isotope's tabulated quadrupole moment Q (Stone, IAEA, INDC(NDS)-0833, 2021). A site's number counts its element's sites in the structure's order.", "The remaining notes are on the crystal's structure and ground state.", "The gap in r²SCAN is typically 20 to 30% too narrow, by our tests."], "structure": {"cell": {"a": 4.358, "c": 7.16}, "sites": [["Rb", "1a", 0, 0, 0], ["K", "1b", 0.5, 0.5, 0.3233], ["Li", "2c", 0.5, 0, 0.6526], ["S", "1a", 0, 0, 0.4696], ["S", "1b", 0.5, 0.5, 0.8299]], "relaxed_in": "r²SCAN", "starting_structure": "a calculated one from the Open Quantum Materials Database"}, "values": {"sites": {"Rb": {"Vzz_1e21_V_per_m2": 0.21, "asymmetry": 0.0, "isotope": "87Rb", "quadrupole_coupling_size_MHz": 0.693, "highest_NQR_line_MHz": 0.347}, "K": {"Vzz_1e21_V_per_m2": 1.19, "asymmetry": 0.0, "isotope": "39K", "quadrupole_coupling_size_MHz": 1.74, "highest_NQR_line_MHz": 0.869}, "Li": {"Vzz_1e21_V_per_m2": 0.085, "asymmetry": 0.23, "Vzz_axis": "along c", "isotope": "7Li", "quadrupole_coupling_size_MHz": 0.083, "highest_NQR_line_MHz": 0.042}, "S1": {"Vzz_1e21_V_per_m2": -0.071, "asymmetry": 0.0, "isotope": "33S", "quadrupole_coupling_size_MHz": 0.12, "highest_NQR_line_MHz": 0.06}, "S2": {"Vzz_1e21_V_per_m2": 1.46, "asymmetry": 0.0, "isotope": "33S", "quadrupole_coupling_size_MHz": 2.45, "highest_NQR_line_MHz": 1.23}}}, "ground_state": {"method": "r²SCAN", "program": "dft", "energy_above_hull_meV_per_atom": 5, "magnetic_order": "none"}, "run_times": {"this_property": ["r²SCAN single point with electric field gradients (6 atoms, 294 k-points): 9 s on 4 vCPUs (Intel Xeon)."]}}